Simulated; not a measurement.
{"formula": "InAs", "space_group": "F-43m", "property": "the optical frequencies, with the atoms that move in each", "method": {"name": "lattice dynamics at Γ, starting from the crystal as relaxed in r²SCAN0", "program": "our DFT code", "run_in": "r²SCAN0", "as_run": ["Our DFT code calculated the vibrations at Γ by perturbation theory in r²SCAN0, for the relaxed crystal."], "in_general": "The harmonic frequencies at the zone centre of the primitive cell are calculated in the ground state's own method and magnetic order, for a metal or an insulator. They leave out the longitudinal shift, anharmonicity and the rest of the zone, so they can't show that a crystal is stable. Against 15 or more crystals' measurements, r²SCAN's and HSE06's highest frequency was typically 2 or 3% off, more if soft. Our DFT code gives the force constants, or VASP the forces on displaced atoms, from which our own scripts take them. The scripts impose the crystal's symmetry and the acoustic sum rule, and find the modes."}, "notes": ["Our DFT code calculated the vibrations at Γ by perturbation theory in r²SCAN0, for the relaxed crystal."], "structure": {"cell": {"a": 6.067}, "sites": [["In", "4a", 0, 0, 0], ["As", "4c", 0.25, 0.25, 0.25]], "relaxed_in": "r²SCAN0", "starting_structure": "a measured one from the Crystallography Open Database"}, "values": {"lowest_optical_vibration_at_Γ_in_cm⁻¹": 219, "highest_vibration_at_Γ_without_the_longitudinal_shift_in_cm⁻¹": 219}, "notes_on_the_results": {"notes": ["Optical vibrations at Γ in cm⁻¹: 219 (×3). Its kinetic energy is 61% As and 39% In. In a polar crystal these are the transverse frequencies.", "Each element's frequency in cm⁻¹, if one of its atoms moved in every primitive cell, all in step, with the other atoms held, as a root mean square over sites and directions: In 138 and As 170. The root mean square of all the frequencies at Γ, with the three acoustic ones as zero, is 155 cm⁻¹."]}, "run_times": {"this_calculation": ["Our DFT code, r²SCAN0 DFPT Γ-point phonons with their ground state (2 atoms, 9×9×9 k-mesh): 65 s on 32 vCPUs (AMD EPYC)."]}}